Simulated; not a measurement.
{"formula": "CdSiAs0.214P1.786", "space_group": "I-42d", "property": "random alloy", "of": {"alloy": "CdSi(As1-xPx)2", "x": 0.893}, "method": {"name": "r²SCAN on a special quasirandom cell of 112 atoms, at 0 K and without the entropy of mixing; the gap is HSE06's without spin–orbit coupling, self-consistent on one k-point, plus what a dense mesh adds in the end members, and with degenerate band edges averaged", "program": "The DFT code, and icet 4.0 for the arrangement", "known_error": "In our tests on 14 alloys of tetrahedral semiconductors, the gap (with spin–orbit coupling, where that was calculated) was on average 0.2 eV narrower than the measured one (mostly at low temperature); outside the nitrides the bowing was on average 0.1 eV off, and usually too small; and six alloys' interaction parameters lay on average 0.03 eV from those fitted to phase diagrams, usually above."}, "notes": ["A point with no name holds a band edge of an end member, and in the alloy may lie on a valley's slope.", "The distances are means over each shared site's 4 nearest atoms.", "Coordinates of k are in the reciprocal axes of the conventional cell."], "values": {"band_gap_eV": 1.95, "band_gap_with_spin_orbit_eV": 1.94, "gap_type": "direct", "valence_top_at": "Γ", "conduction_bottom_at": "Γ", "gaps_to_the_conduction_edge_at_other_points_eV": {"near k = (0.13, 0, 1)": 2.31}, "bowing_at_this_x_eV": 0.37, "end_members_gaps_in_this_structure_eV": {"CdSiAs2": 1.43, "CdSiP2": 2.01}, "mixing_energy_meV_per_atom": 2.1, "interaction_parameter_eV_per_shared_site": 0.044, "formation_energy_eV_per_atom": -0.279, "density_g_per_cm3": 4.09, "volume_Å3_per_atom": 21.51, "volume_above_vegards_law_percent": 0.0, "mean_nearest_neighbour_distances_Å": {"Cd–As": 2.63, "Cd–P": 2.57, "Si–As": 2.34, "Si–P": 2.26}}, "structure": {"cell": {"a": 5.718, "c": 10.528}, "sites": [["Cd", "4a", 0, 0, 0], ["Si", "4b", 0, 0, 0.5], [{"As": 0.107, "P": 0.893}, "8d", 0.2956, 0.25, 0.125]], "relaxed_in": "r²SCAN", "starting_structure": "one between the relaxed CdSiAs2 and CdSiP2, both begun in the structure of CdSiAs2, which is a calculated one from the Materials Project"}, "ground_state": {"method": "r²SCAN", "program": "dft", "energy_above_hull_meV_per_atom": 2}, "notes_on_the_results": {"notes": ["Two conduction states at Γ cross in this series. One is zinc blende's s-like state, which is the lower of the two in CdSiAs2. The cations' order folds the other to Γ from zinc blende's zone boundary, and it's the lower in CdSiP2, whose least gap needn't be at Γ. This cell's edge is the folded one, by an unfolding of its semilocal levels onto zinc blende, with the shift that HSE06 gives them in the end members. So its gap at Γ is direct only by folding, and probably absorbs light weakly. The bowing is taken between the end members' HSE06 gaps to that same state, which are 1.77 eV in CdSiAs2 and 2.01 in CdSiP2.", "The structure is the supercell's average, in CdSiAs2's symmetry, and the atoms lie up to 0.12 Å from its sites. A learned potential took the relaxation's first steps, and DFT finished it.", "The formation energy is relative to hcp Cd, diamond Si, black P (measured enthalpies usually start from red P or else from white P, which lies higher) and black As (not its usual form)."]}, "run_times": {"this_property": ["r²SCAN single point, 2 runs (8 atoms): 17 s (200 k-points) and 18 s (75 k-points, spin-polarised) on 4 vCPUs (Intel Xeon).", "r²SCAN relaxation (8 atoms, 75 k-points, 5 steps): 21 s on 4 vCPUs (Intel Xeon).", "r²SCAN single point with band energies, 2 runs (8 atoms, 75 k-points): 10 s (bands at 14 k-points) and 20 s (bands at 49 k-points) on 4 vCPUs (Intel Xeon).", "The learned potential PET-MAD, first guess at the structure, which DFT may not use (8 atoms): 14 s on 4 vCPUs (Intel Xeon).", "r²SCAN single point, 4 runs (8 atoms): from 8 s (245 k-points) to 20 s (112 k-points) on 4 vCPUs (AMD EPYC), summing to 53 s.", "r²SCAN relaxation (8 atoms, 75 k-points, 4 steps): 9 s on 4 vCPUs (AMD EPYC).", "r²SCAN relaxation (112 atoms, 2×2×2 k-mesh, 5 steps): 1.9 min on 16 vCPUs (AMD EPYC).", "r²SCAN single point with band energies, 4 runs (8 atoms): from 7 s (14 k-points, bands at 4 k-points) to 11 s (75 k-points, bands at 11 k-points) on 4 vCPUs (AMD EPYC), summing to 36 s.", "r²SCAN single point with band energies (112 atoms, 1 k-point, bands at 9 k-points): 90 s on 16 vCPUs (AMD EPYC).", "The learned potential PET-MAD, relaxations of the shaken end members, with the choice of their supercell (112 atoms): 50 s on 4 vCPUs (AMD EPYC).", "HSE06 single point with band energies, 4 runs (8 atoms, bands at 4 k-points): from 15 s to 30 s (both of those: 75 k-points) on 16 vCPUs (AMD EPYC), summing to 81 s.", "icet and the learned potential PET-MAD, search for a special quasirandom structure, and its relaxation to start DFT from (112 atoms): 54 s on 4 vCPUs (AMD EPYC).", "r²SCAN+SOC single point with band energies, 2 runs (8 atoms, 14 k-points, bands at 4 k-points): 16 to 22 s each on 4 vCPUs (AMD EPYC).", "r²SCAN+SOC single point with band energies (112 atoms, 1 k-point, bands at 1 k-point): 1.7 min on 16 vCPUs (AMD EPYC).", "HSE06 single point with unfolded bands (112 atoms, 1 k-point, bands at 3 k-points): 25 min on 32 vCPUs (AMD EPYC).", "HSE06 single point with unfolded bands, 2 runs (8 atoms, 14 k-points, bands at 2 k-points): 67 s to 1.9 min each on 16 vCPUs (Intel Xeon).", "r²SCAN single point with unfolded bands, 3 runs (bands at 2 k-points): from 3 s (8 atoms, 14 k-points) to 3.6 min (112 atoms, 1 k-point) on 16 vCPUs (Intel Xeon), summing to 3.9 min.", "Together these used 17 vCPU-hours.", "Its runs, timed or not, include those on its pure end members."]}}